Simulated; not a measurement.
{"series": "HfO2, in a cell of 32 formula units, as a film at -2% strain", "what_changes": "the film's plane", "about": "These values are gathered from the members' own records, and the series may have further members that aren't given here. A pair of members is compared in the methods that have both. The methods disagree on it if two put it in opposite orders, each by more than any stated margin, and it's otherwise too close to tell if one is within that margin. Signs are counted likewise. A percentage is null where the mean size is within the margin. Agreement between methods doesn't show that they're right.", "quantities": [{"quantity": "the monoclinic (P2₁/c) phase's energy over that of the polar phase in the film's named orientation, in meV per formula unit", "methods_and_checks": ["DFT, from structures that the learned potential PET-MAD proposed. Each semilocal functional has its own relaxations, and any other method is a single point on those of r²SCAN+rVV10. A film is a bulk cell, strained from its own composition's stress-free polar phase. This phase takes its lowest orientation on that plane in r²SCAN+rVV10, while the polar one that it's set against isn't turned. The other methods mostly keep that orientation, which needn't be their lowest. The nearest checks against measurements follow, for r²SCAN+rVV10. The tetragonal phase's energy over the monoclinic's at 0 K, against the heats of that change in hot HfO2 and ZrO2: 28% too high on 2 values (mark 30%); the change is 98% off. This missed our marks. Whether the dopants with which one lab found a high remanent polarisation (Y, La, Sr, Ba, Nd, Sm and Er) favour polar over monoclinic HfO2, at 6.25%, more than those with a low one (Al, Ga, In, Mg, Co and Ni): 42 of 42 pairs go the right way. This met our marks. The order within either group wasn't tested. Which way HfO2's phases move with more Y, Sr, Ba, Mg or Ce, against experiment: 5 of 6 go the right way. This met our marks. The wrong one is Mg's."], "members": [{"member": "(001)", "r²SCAN+rVV10": -36.4, "r²SCAN": -52.6, "PBEsol": -51.6, "LDA": -40.5, "HSE06": -56.7, "RPA@r²SCAN": -33.0}, {"member": "(111)", "note": "Its own record lists a doubt. The cell that is listed as the monoclinic phase is strongly distorted, and lies 33% of the way to the tetragonal phase.", "r²SCAN": -7.0, "PBEsol": 2.1, "LDA": 20.7, "HSE06": -23.6}, {"member": "(011)", "r²SCAN+rVV10": -39.9, "r²SCAN": -58.7, "PBEsol": -51.7, "LDA": -36.7, "HSE06": -85.7}, {"member": "(101)", "note": "Its own record lists a doubt. The cell that is listed as the monoclinic phase is strongly distorted, and lies 33% of the way to the tetragonal phase.", "r²SCAN": 6.2, "PBEsol": 19.9, "LDA": 41.7, "HSE06": -15.9}]}, {"quantity": "the tetragonal (P4₂/nmc) phase's energy over that of the polar phase in the film's named orientation, in meV per formula unit", "methods_and_checks": ["DFT, from structures that the learned potential PET-MAD proposed. Each semilocal functional has its own relaxations, and any other method is a single point on those of r²SCAN+rVV10. A film is a bulk cell, strained from its own composition's stress-free polar phase. This phase takes its lowest orientation on that plane in r²SCAN+rVV10, while the polar one that it's set against isn't turned. The other methods mostly keep that orientation, which needn't be their lowest. The nearest checks against measurements follow, for r²SCAN+rVV10. The tetragonal phase's energy over the monoclinic's at 0 K, against the heats of that change in hot HfO2 and ZrO2: 28% too high on 2 values (mark 30%); the change is 98% off. This missed our marks. Whether the dopants with which one lab found a high remanent polarisation (Y, La, Sr, Ba, Nd, Sm and Er) favour polar over monoclinic HfO2, at 6.25%, more than those with a low one (Al, Ga, In, Mg, Co and Ni): 42 of 42 pairs go the right way. This met our marks. The order within either group wasn't tested. Which way HfO2's phases move with more Y, Sr, Ba, Mg or Ce, against experiment: 5 of 6 go the right way. This met our marks. The wrong one is Mg's."], "members": [{"member": "(001)", "r²SCAN+rVV10": 74.9, "r²SCAN": 77.1, "PBEsol": 68.4, "LDA": 60.4, "HSE06": 61.9, "RPA@r²SCAN": 68.8}, {"member": "(111)", "note": "No value, as the tetragonal phase relaxed to a structure nearer to the monoclinic phase."}, {"member": "(011)", "note": "No value, as the tetragonal phase distorted past our own limits for counting it as that phase."}, {"member": "(101)", "r²SCAN+rVV10": 83.3, "r²SCAN": 83.8, "PBEsol": 76.3, "LDA": 69.4, "HSE06": 74.7}], "agreement": {"margin": 2.0, "all methods": {"on_each_member's_sign": {"agree": 2, "disagree": 0}, "on_each_pair's_order": {"agree": 1, "disagree": 0}}, "r²SCAN against r²SCAN+rVV10": {"on_each_member's_sign": {"agree": 2, "disagree": 0}, "on_each_pair's_order": {"agree": 1, "disagree": 0}, "mean_difference": 1.35, "mean_absolute_difference_as_percent_of_the_mean_size": 1.7, "mean_absolute_difference_in_changes_between_members_as_percent_of_their_mean_size": 20.2}, "PBEsol against r²SCAN+rVV10": {"on_each_member's_sign": {"agree": 2, "disagree": 0}, "on_each_pair's_order": {"agree": 1, "disagree": 0}, "mean_difference": -6.75, "mean_absolute_difference_as_percent_of_the_mean_size": 8.5, "mean_absolute_difference_in_changes_between_members_as_percent_of_their_mean_size": 6.0}, "LDA against r²SCAN+rVV10": {"on_each_member's_sign": {"agree": 2, "disagree": 0}, "on_each_pair's_order": {"agree": 1, "disagree": 0}, "mean_difference": -14.2, "mean_absolute_difference_as_percent_of_the_mean_size": 18.0, "mean_absolute_difference_in_changes_between_members_as_percent_of_their_mean_size": 7.1}, "HSE06 against r²SCAN+rVV10": {"on_each_member's_sign": {"agree": 2, "disagree": 0}, "on_each_pair's_order": {"agree": 1, "disagree": 0}, "mean_difference": -10.8, "mean_absolute_difference_as_percent_of_the_mean_size": 13.7, "mean_absolute_difference_in_changes_between_members_as_percent_of_their_mean_size": 52.4}}}, {"quantity": "the best-oriented polar phase's energy over that of the polar phase in the film's named orientation, in meV per formula unit", "methods_and_checks": ["DFT, from structures that the learned potential PET-MAD proposed. Each semilocal functional has its own relaxations, and any other method is a single point on those of r²SCAN+rVV10. A film is a bulk cell, strained from its own composition's stress-free polar phase. This phase takes its lowest orientation on that plane in r²SCAN+rVV10, while the polar one that it's set against isn't turned. The other methods mostly keep that orientation, which needn't be their lowest. The nearest checks against measurements follow, for r²SCAN+rVV10. The tetragonal phase's energy over the monoclinic's at 0 K, against the heats of that change in hot HfO2 and ZrO2: 28% too high on 2 values (mark 30%); the change is 98% off. This missed our marks. Whether the dopants with which one lab found a high remanent polarisation (Y, La, Sr, Ba, Nd, Sm and Er) favour polar over monoclinic HfO2, at 6.25%, more than those with a low one (Al, Ga, In, Mg, Co and Ni): 42 of 42 pairs go the right way. This met our marks. The order within either group wasn't tested. Which way HfO2's phases move with more Y, Sr, Ba, Mg or Ce, against experiment: 5 of 6 go the right way. This met our marks. The wrong one is Mg's."], "members": [{"member": "(001)", "r²SCAN+rVV10": -24.0, "r²SCAN": -22.9, "PBEsol": -22.9, "LDA": -24.3, "HSE06": -34.7, "RPA@r²SCAN": -24.8}, {"member": "(111)", "r²SCAN+rVV10": 0.0, "r²SCAN": 0.0, "PBEsol": 0.0, "LDA": 0.0, "HSE06": 0.0}, {"member": "(011)", "r²SCAN+rVV10": 0.0, "r²SCAN": 0.0, "PBEsol": 0.0, "LDA": 0.0, "HSE06": 0.0}, {"member": "(101)", "r²SCAN+rVV10": 0.0, "r²SCAN": 0.0, "PBEsol": 0.0, "LDA": 0.0, "HSE06": 0.0}], "agreement": {"margin": 2.0, "all methods": {"on_each_member's_sign": {"agree": 1, "disagree": 0, "too_close_to_tell": 3}, "on_each_pair's_order": {"agree": 3, "disagree": 0, "too_close_to_tell": 3}}, "r²SCAN against r²SCAN+rVV10": {"on_each_member's_sign": {"agree": 1, "disagree": 0, "too_close_to_tell": 3}, "on_each_pair's_order": {"agree": 3, "disagree": 0, "too_close_to_tell": 3}, "mean_difference": 0.275, "mean_absolute_difference_as_percent_of_the_mean_size": 4.6, "mean_absolute_difference_in_changes_between_members_as_percent_of_their_mean_size": 4.6}, "PBEsol against r²SCAN+rVV10": {"on_each_member's_sign": {"agree": 1, "disagree": 0, "too_close_to_tell": 3}, "on_each_pair's_order": {"agree": 3, "disagree": 0, "too_close_to_tell": 3}, "mean_difference": 0.275, "mean_absolute_difference_as_percent_of_the_mean_size": 4.6, "mean_absolute_difference_in_changes_between_members_as_percent_of_their_mean_size": 4.6}, "LDA against r²SCAN+rVV10": {"on_each_member's_sign": {"agree": 1, "disagree": 0, "too_close_to_tell": 3}, "on_each_pair's_order": {"agree": 3, "disagree": 0, "too_close_to_tell": 3}, "mean_difference": -0.075, "mean_absolute_difference_as_percent_of_the_mean_size": 1.3, "mean_absolute_difference_in_changes_between_members_as_percent_of_their_mean_size": 1.3}, "HSE06 against r²SCAN+rVV10": {"on_each_member's_sign": {"agree": 1, "disagree": 0, "too_close_to_tell": 3}, "on_each_pair's_order": {"agree": 3, "disagree": 0, "too_close_to_tell": 3}, "mean_difference": -2.68, "mean_absolute_difference_as_percent_of_the_mean_size": 44.6, "mean_absolute_difference_in_changes_between_members_as_percent_of_their_mean_size": 44.6}}}, {"quantity": "the polar phase's gap, in eV", "methods_and_checks": ["DFT, from structures that the learned potential PET-MAD proposed. Each semilocal functional has its own relaxations, and any other method is a single point on those of r²SCAN+rVV10. A film is a bulk cell, strained from its own composition's stress-free polar phase. The gap counts a defect's level. The nearest checks against measurements follow. The HSE06 gap, against a film of Hf0.5Zr0.5O2: 6% too high on 1 value (mark 10%). This met our marks."], "members": [{"member": "(001)", "r²SCAN+rVV10": 4.96, "r²SCAN": 4.97, "PBEsol": 4.35, "LDA": 4.32, "HSE06": 6.13, "G₀W₀@r²SCAN": 6.52}, {"member": "(111)", "r²SCAN+rVV10": 4.98, "r²SCAN": 4.98, "PBEsol": 4.38, "LDA": 4.36, "HSE06": 6.15}, {"member": "(011)", "r²SCAN+rVV10": 4.97, "r²SCAN": 4.98, "PBEsol": 4.37, "LDA": 4.34, "HSE06": 6.14}, {"member": "(101)", "r²SCAN+rVV10": 4.99, "r²SCAN": 4.99, "PBEsol": 4.38, "LDA": 4.37, "HSE06": 6.16}], "agreement": {"margin": 0.03, "all methods": {"on_each_member's_sign": {"agree": 4, "disagree": 0}, "on_each_pair's_order": {"agree": 0, "disagree": 0, "too_close_to_tell": 6}}, "r²SCAN against r²SCAN+rVV10": {"on_each_member's_sign": {"agree": 4, "disagree": 0}, "on_each_pair's_order": {"agree": 0, "disagree": 0, "too_close_to_tell": 6}, "mean_difference": 0.005, "mean_absolute_difference_as_percent_of_the_mean_size": 0.1, "mean_absolute_difference_in_changes_between_members_as_percent_of_their_mean_size": null}, "PBEsol against r²SCAN+rVV10": {"on_each_member's_sign": {"agree": 4, "disagree": 0}, "on_each_pair's_order": {"agree": 0, "disagree": 0, "too_close_to_tell": 6}, "mean_difference": -0.605, "mean_absolute_difference_as_percent_of_the_mean_size": 12.2, "mean_absolute_difference_in_changes_between_members_as_percent_of_their_mean_size": null}, "LDA against r²SCAN+rVV10": {"on_each_member's_sign": {"agree": 4, "disagree": 0}, "on_each_pair's_order": {"agree": 0, "disagree": 0, "too_close_to_tell": 6}, "mean_difference": -0.627, "mean_absolute_difference_as_percent_of_the_mean_size": 12.6, "mean_absolute_difference_in_changes_between_members_as_percent_of_their_mean_size": null}, "HSE06 against r²SCAN+rVV10": {"on_each_member's_sign": {"agree": 4, "disagree": 0}, "on_each_pair's_order": {"agree": 0, "disagree": 0, "too_close_to_tell": 6}, "mean_difference": 1.17, "mean_absolute_difference_as_percent_of_the_mean_size": 23.5, "mean_absolute_difference_in_changes_between_members_as_percent_of_their_mean_size": null}}}, {"quantity": "the barrier to uniform reversal by the tetragonal structure, in meV per formula unit", "methods_and_checks": ["DFT, from structures that the learned potential PET-MAD proposed. Each semilocal functional has its own relaxations, and any other method is a single point on those of r²SCAN+rVV10. A film is a bulk cell, strained from its own composition's stress-free polar phase. A barrier is its top over the starting state, so it leaves out the larger climb from any lower structure on the way. Barriers have no measured values. The nearest checks against measurements follow, for r²SCAN+rVV10. The steepest slope of a uniform reversal's energy against its polarisation, on the route where it's least, against the coercive fields along c of (111) HfO2 films with Ce, Y or Zr: 7.7 times as large on 5 values (mark 50%). This missed our marks. Films switch by nuclei and moving walls."], "members": [{"member": "(001)", "r²SCAN+rVV10": 90.6, "r²SCAN": 90.0, "PBEsol": 83.0, "LDA": 80.6, "HSE06": 81.9, "RPA@r²SCAN": 85.4}, {"member": "(111)", "r²SCAN+rVV10": 70.5, "r²SCAN": 64.4, "PBEsol": 64.6, "LDA": 67.0, "HSE06": 55.2}, {"member": "(011)", "r²SCAN+rVV10": 76.6, "r²SCAN": 75.8, "PBEsol": 70.6, "LDA": 69.0, "HSE06": 67.1}, {"member": "(101)", "r²SCAN+rVV10": 86.3, "r²SCAN": 84.1, "PBEsol": 79.6, "LDA": 82.6, "HSE06": 72.9}], "agreement": {"margin": 2.0, "all methods": {"on_each_member's_sign": {"agree": 4, "disagree": 0}, "on_each_pair's_order": {"agree": 4, "disagree": 0, "too_close_to_tell": 2}}, "r²SCAN against r²SCAN+rVV10": {"on_each_member's_sign": {"agree": 4, "disagree": 0}, "on_each_pair's_order": {"agree": 6, "disagree": 0}, "mean_difference": -2.42, "mean_absolute_difference_as_percent_of_the_mean_size": 3.0, "mean_absolute_difference_in_changes_between_members_as_percent_of_their_mean_size": 25.6}, "PBEsol against r²SCAN+rVV10": {"on_each_member's_sign": {"agree": 4, "disagree": 0}, "on_each_pair's_order": {"agree": 6, "disagree": 0}, "mean_difference": -6.55, "mean_absolute_difference_as_percent_of_the_mean_size": 8.1, "mean_absolute_difference_in_changes_between_members_as_percent_of_their_mean_size": 8.3}, "LDA against r²SCAN+rVV10": {"on_each_member's_sign": {"agree": 4, "disagree": 0}, "on_each_pair's_order": {"agree": 4, "disagree": 0, "too_close_to_tell": 2}, "mean_difference": -6.2, "mean_absolute_difference_as_percent_of_the_mean_size": 7.7, "mean_absolute_difference_in_changes_between_members_as_percent_of_their_mean_size": 33.4}, "HSE06 against r²SCAN+rVV10": {"on_each_member's_sign": {"agree": 4, "disagree": 0}, "on_each_pair's_order": {"agree": 6, "disagree": 0}, "mean_difference": -11.7, "mean_absolute_difference_as_percent_of_the_mean_size": 14.5, "mean_absolute_difference_in_changes_between_members_as_percent_of_their_mean_size": 33.9}}}, {"quantity": "the barrier to uniform reversal across the cation planes, in meV per formula unit", "methods_and_checks": ["DFT, from structures that the learned potential PET-MAD proposed. Each semilocal functional has its own relaxations, and any other method is a single point on those of r²SCAN+rVV10. A film is a bulk cell, strained from its own composition's stress-free polar phase. A barrier is its top over the starting state, so it leaves out the larger climb from any lower structure on the way. Barriers have no measured values. The nearest checks against measurements follow, for r²SCAN+rVV10. The steepest slope of a uniform reversal's energy against its polarisation, on the route where it's least, against the coercive fields along c of (111) HfO2 films with Ce, Y or Zr: 7.7 times as large on 5 values (mark 50%). This missed our marks. Films switch by nuclei and moving walls."], "members": [{"member": "(001)", "note": "Its own record lists a doubt. In LDA the band across the cation planes settled on another way than in r²SCAN+rVV10, so its top (142.1 meV per formula unit) isn't counted as this route's barrier.", "r²SCAN+rVV10": 164.6, "r²SCAN": 173.9, "PBEsol": 168.0, "HSE06": 188.9, "RPA@r²SCAN": 181.8}, {"member": "(111)", "r²SCAN+rVV10": 151.6, "r²SCAN": 165.8, "PBEsol": 155.3, "LDA": 151.5, "HSE06": 179.3}, {"member": "(011)", "note": "Its own record lists a doubt. In LDA the band across the cation planes settled on another way than in r²SCAN+rVV10, so its top (148.2 meV per formula unit) isn't counted as this route's barrier.", "r²SCAN+rVV10": 161.9, "r²SCAN": 175.1, "PBEsol": 165.5, "HSE06": 189.2}, {"member": "(101)", "r²SCAN+rVV10": 145.3, "r²SCAN": 160.2, "PBEsol": 149.1, "LDA": 143.7, "HSE06": 173.3}], "agreement": {"margin": 2.0, "all methods": {"on_each_member's_sign": {"agree": 4, "disagree": 0}, "on_each_pair's_order": {"agree": 5, "disagree": 0, "too_close_to_tell": 1}}, "r²SCAN against r²SCAN+rVV10": {"on_each_member's_sign": {"agree": 4, "disagree": 0}, "on_each_pair's_order": {"agree": 5, "disagree": 0, "too_close_to_tell": 1}, "mean_difference": 12.9, "mean_absolute_difference_as_percent_of_the_mean_size": 8.3, "mean_absolute_difference_in_changes_between_members_as_percent_of_their_mean_size": 26.1}, "PBEsol against r²SCAN+rVV10": {"on_each_member's_sign": {"agree": 4, "disagree": 0}, "on_each_pair's_order": {"agree": 6, "disagree": 0}, "mean_difference": 3.62, "mean_absolute_difference_as_percent_of_the_mean_size": 2.3, "mean_absolute_difference_in_changes_between_members_as_percent_of_their_mean_size": 1.9}, "HSE06 against r²SCAN+rVV10": {"on_each_member's_sign": {"agree": 4, "disagree": 0}, "on_each_pair's_order": {"agree": 5, "disagree": 0, "too_close_to_tell": 1}, "mean_difference": 26.8, "mean_absolute_difference_as_percent_of_the_mean_size": 17.2, "mean_absolute_difference_in_changes_between_members_as_percent_of_their_mean_size": 16.9}, "LDA against r²SCAN+rVV10": {"on_each_member's_sign": {"agree": 2, "disagree": 0}, "on_each_pair's_order": {"agree": 1, "disagree": 0}, "mean_difference": -0.85, "mean_absolute_difference_as_percent_of_the_mean_size": 0.6, "mean_absolute_difference_in_changes_between_members_as_percent_of_their_mean_size": 23.8}}}, {"quantity": "the barrier on the lowest free path found, in meV per formula unit", "methods_and_checks": ["DFT, from structures that the learned potential PET-MAD proposed. Each semilocal functional has its own relaxations, and any other method is a single point on those of r²SCAN+rVV10. A film is a bulk cell, strained from its own composition's stress-free polar phase. A barrier is its top over the starting state, so it leaves out the larger climb from any lower structure on the way. On a free path the rows of atoms needn't reverse in step, so its barrier depends on the cell's size. The main method is r²SCAN+rVV10. The other methods have only the saddle that is highest in the main one. Barriers have no measured values. The nearest checks against measurements follow, for r²SCAN+rVV10. The steepest slope of a uniform reversal's energy against its polarisation, on the route where it's least, against the coercive fields along c of (111) HfO2 films with Ce, Y or Zr: 7.7 times as large on 5 values (mark 50%). This missed our marks. Films switch by nuclei and moving walls."], "members": [{"member": "(001)", "r²SCAN+rVV10": 33.2, "r²SCAN": 34.0, "PBEsol": 32.2, "LDA": 34.0, "HSE06": 36.1}, {"member": "(111)", "r²SCAN+rVV10": 29.3, "r²SCAN": 29.5, "PBEsol": 27.0, "LDA": 29.1, "HSE06": 28.5}, {"member": "(011)", "note": "Its own record lists a doubt. In PET-MAD the free path passes through a structure 41 meV per formula unit below both polar states. The barrier that is given counts from the start, and the climb out of that structure is larger.", "r²SCAN+rVV10": 23.9, "r²SCAN": 25.0, "PBEsol": 23.5, "LDA": 24.6, "HSE06": 25.2}, {"member": "(101)", "note": "Its rows are in step at its top. Its own record lists a doubt. On the free path HSE06 has only a point at the r²SCAN+rVV10 top, and is much lower there. Its own top may lie elsewhere on that path and be higher. The free path's top lies at 0.70 eV a cell in PET-MAD and 1.50 in r²SCAN+rVV10, where an atom has moved 0.10 Å from the path. So the search is a poor guide here, and it wasn't tested that this saddle still joins the two states.", "r²SCAN+rVV10": 46.9, "r²SCAN": 31.0, "PBEsol": 42.2, "LDA": 52.1, "HSE06": 16.2}], "agreement": {"margin": 2.0, "all methods": {"on_each_member's_sign": {"agree": 4, "disagree": 0}, "on_each_pair's_order": {"agree": 3, "disagree": 3}}, "r²SCAN against r²SCAN+rVV10": {"on_each_member's_sign": {"agree": 4, "disagree": 0}, "on_each_pair's_order": {"agree": 4, "disagree": 1, "too_close_to_tell": 1}, "mean_difference": -3.45, "mean_absolute_difference_as_percent_of_the_mean_size": 13.5, "mean_absolute_difference_in_changes_between_members_as_percent_of_their_mean_size": 70.8}, "PBEsol against r²SCAN+rVV10": {"on_each_member's_sign": {"agree": 4, "disagree": 0}, "on_each_pair's_order": {"agree": 6, "disagree": 0}, "mean_difference": -2.1, "mean_absolute_difference_as_percent_of_the_mean_size": 6.3, "mean_absolute_difference_in_changes_between_members_as_percent_of_their_mean_size": 19.5}, "LDA against r²SCAN+rVV10": {"on_each_member's_sign": {"agree": 4, "disagree": 0}, "on_each_pair's_order": {"agree": 6, "disagree": 0}, "mean_difference": 1.63, "mean_absolute_difference_as_percent_of_the_mean_size": 5.2, "mean_absolute_difference_in_changes_between_members_as_percent_of_their_mean_size": 22.4}, "HSE06 against r²SCAN+rVV10": {"on_each_member's_sign": {"agree": 4, "disagree": 0}, "on_each_pair's_order": {"agree": 3, "disagree": 3}, "mean_difference": -6.83, "mean_absolute_difference_as_percent_of_the_mean_size": 26.8, "mean_absolute_difference_in_changes_between_members_as_percent_of_their_mean_size": 141.2}}}, {"quantity": "the polarisation that reverses by the tetragonal structure, in μC/cm²", "methods_and_checks": ["DFT, from structures that the learned potential PET-MAD proposed. Each semilocal functional has its own relaxations, and any other method is a single point on those of r²SCAN+rVV10. A film is a bulk cell, strained from its own composition's stress-free polar phase. The nearest checks against measurements follow, for r²SCAN+rVV10. The polarisation by the tetragonal route, against spontaneous ones inferred from Y-doped HfO2 films: 12% off on 3 values (mark 20%). This met our marks. That polarisation, against √3 times the remanent one of (111) HfO2 films with Ce, Y or Zr: 2.1 times as large on 5 values (mark 20%); the changes are 46% off; 2 of 2 go the right way. This missed our marks. A remanent value counts only the part of a film that is polar and switches."], "members": [{"member": "(001)", "r²SCAN+rVV10": 60.4, "r²SCAN": 58.7, "PBEsol": 60.4, "LDA": 62.2}, {"member": "(111)", "r²SCAN+rVV10": 57.9, "r²SCAN": 56.1, "PBEsol": 58.3, "LDA": 60.7}, {"member": "(011)", "r²SCAN+rVV10": 58.1, "r²SCAN": 56.6, "PBEsol": 58.4, "LDA": 60.5}, {"member": "(101)", "r²SCAN+rVV10": 58.0, "r²SCAN": 55.9, "PBEsol": 58.3, "LDA": 60.9}], "agreement": {"margin": 0.3, "all methods": {"on_each_member's_sign": {"agree": 4, "disagree": 0}, "on_each_pair's_order": {"agree": 3, "disagree": 1, "too_close_to_tell": 2}}, "r²SCAN against r²SCAN+rVV10": {"on_each_member's_sign": {"agree": 4, "disagree": 0}, "on_each_pair's_order": {"agree": 3, "disagree": 0, "too_close_to_tell": 3}, "mean_difference": -1.77, "mean_absolute_difference_as_percent_of_the_mean_size": 3.0, "mean_absolute_difference_in_changes_between_members_as_percent_of_their_mean_size": 25.0}, "PBEsol against r²SCAN+rVV10": {"on_each_member's_sign": {"agree": 4, "disagree": 0}, "on_each_pair's_order": {"agree": 3, "disagree": 0, "too_close_to_tell": 3}, "mean_difference": 0.25, "mean_absolute_difference_as_percent_of_the_mean_size": 0.4, "mean_absolute_difference_in_changes_between_members_as_percent_of_their_mean_size": 15.8}, "LDA against r²SCAN+rVV10": {"on_each_member's_sign": {"agree": 4, "disagree": 0}, "on_each_pair's_order": {"agree": 3, "disagree": 0, "too_close_to_tell": 3}, "mean_difference": 2.48, "mean_absolute_difference_as_percent_of_the_mean_size": 4.2, "mean_absolute_difference_in_changes_between_members_as_percent_of_their_mean_size": 48.7}}}, {"quantity": "the polarisation that reverses across the cation planes, in μC/cm²", "methods_and_checks": ["DFT, from structures that the learned potential PET-MAD proposed. Each semilocal functional has its own relaxations, and any other method is a single point on those of r²SCAN+rVV10. A film is a bulk cell, strained from its own composition's stress-free polar phase. The nearest checks against measurements follow, for r²SCAN+rVV10. The polarisation by the tetragonal route, against spontaneous ones inferred from Y-doped HfO2 films: 12% off on 3 values (mark 20%). This met our marks. That polarisation, against √3 times the remanent one of (111) HfO2 films with Ce, Y or Zr: 2.1 times as large on 5 values (mark 20%); the changes are 46% off; 2 of 2 go the right way. This missed our marks. A remanent value counts only the part of a film that is polar and switches."], "members": [{"member": "(001)", "r²SCAN+rVV10": 66.7, "r²SCAN": 67.8, "PBEsol": 66.7, "LDA": 67.1}, {"member": "(111)", "r²SCAN+rVV10": 66.3, "r²SCAN": 67.5, "PBEsol": 66.0, "LDA": 65.7}, {"member": "(011)", "r²SCAN+rVV10": 66.5, "r²SCAN": 67.3, "PBEsol": 66.2, "LDA": 66.2}, {"member": "(101)", "r²SCAN+rVV10": 66.7, "r²SCAN": 68.1, "PBEsol": 66.5, "LDA": 66.0}], "agreement": {"margin": 0.3, "all methods": {"on_each_member's_sign": {"agree": 4, "disagree": 0}, "on_each_pair's_order": {"agree": 0, "disagree": 0, "too_close_to_tell": 6}}, "r²SCAN against r²SCAN+rVV10": {"on_each_member's_sign": {"agree": 4, "disagree": 0}, "on_each_pair's_order": {"agree": 1, "disagree": 0, "too_close_to_tell": 5}, "mean_difference": 1.12, "mean_absolute_difference_as_percent_of_the_mean_size": 1.7, "mean_absolute_difference_in_changes_between_members_as_percent_of_their_mean_size": null}, "PBEsol against r²SCAN+rVV10": {"on_each_member's_sign": {"agree": 4, "disagree": 0}, "on_each_pair's_order": {"agree": 2, "disagree": 0, "too_close_to_tell": 4}, "mean_difference": -0.2, "mean_absolute_difference_as_percent_of_the_mean_size": 0.3, "mean_absolute_difference_in_changes_between_members_as_percent_of_their_mean_size": null}, "LDA against r²SCAN+rVV10": {"on_each_member's_sign": {"agree": 4, "disagree": 0}, "on_each_pair's_order": {"agree": 1, "disagree": 0, "too_close_to_tell": 5}, "mean_difference": -0.3, "mean_absolute_difference_as_percent_of_the_mean_size": 0.8, "mean_absolute_difference_in_changes_between_members_as_percent_of_their_mean_size": null}}}]}